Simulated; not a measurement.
{"material": "A free film of polar orthorhombic (Pca2₁) HfO2 with (111) faces, 5 layers of cations thick, at its crystal's own lattice, with 1 × (NH3 taken up) on each face of the cell", "series": ["A free film of polar orthorhombic (Pca2₁) HfO2 with (111) faces, 5 layers of cations thick, at its crystal's own lattice, with both faces ended alike. What changes is the ending.", "A free film of HfO2 with faces that come from the fluorite cube's {111}, 5 layers of cations thick, at its crystal's own lattice, with 1 × (NH3 taken up) on each face of the cell. What changes is the phase and its face.", "A free film of a compound in the phase polar orthorhombic (Pca2₁) with (111) faces, 5 layers of cations thick, at its crystal's own lattice, with 1 × (NH3 taken up) on each face of the cell. What changes is the compound.", "A free film of polar orthorhombic (Pca2₁) HfO2 with (111) faces, 5 layers of cations thick, at its crystal's own lattice, with n × (NH3 taken up) on each face of the cell. What changes is the number n."], "method": "Plane-wave PAW DFT in VASP 6.6.1, with static nuclei and a 600 eV cutoff, on a neutral periodic film of Hf20O40H6N2 with 14 Å of vacuum and a dipole correction. It was cut from the crystal's r²SCAN+rVV10 structure (indexed on a cell of 5.225, 5.015 and 5.038 Å at 90.0°, 90.0° and 90.0°), with a face of 7.108 × 7.242 Å at 60.8°. Energies are on a 1×2 k-mesh that is shifted off Γ. Levels are on a 2×2 one with Γ, which can miss a band's edge, and so are HSE06's energies, as differences from r²SCAN+rVV10's. One-shot HSE06 is HSE06's energy and levels on r²SCAN+rVV10's orbitals, without self-consistency. There is no vibrational energy, substrate or electrode. The learned potential PET-MAD, with an electrostatic term of ours, relaxed 1011 arrangements of a face on 1 cut of the crystal, with the inside held, and then 46 whole films. With its steps, r²SCAN+rVV10 relaxed 3 structures, and this is the lowest that keeps the phase. The others ended +0.12 and +0.14 eV from it. No larger cell was searched, and no other phase unless the film fell into it. Every atom was free, with no symmetry. The other functionals' values are single points on that structure and on its crystal's. By our own marks, a film keeps its phase if at most a twentieth of its middle layers' bonds break, as few are new, and as vectors they lie within 0.35 Å of the crystal's on average. A bond that moves by over 1.2 Å counts as broken.", "known_errors": ["r²SCAN+rVV10's adsorption energies of water, with no vibrations, against 10 heats measured on oxides' powders: 39% off on average (our mark is 25%), and 10 are too large in size; the changes between them are 59% off (mark 50%), and 26 of 33 go the right way. This missed our marks.", "r²SCAN+rVV10's adsorption energies of water and ammonia, with no vibrations, against 6 from thermal desorption off single faces of TiO2 and MgO: 24% off on average (our mark is 25%), and 5 are too large in size; the changes between them are 40% off (mark 50%), and 6 of 6 go the right way. This met our marks.", "r²SCAN+rVV10's surface energies with water, against 7 measured on powders: 62% off on average (our mark is 25%), and 0 are too large in size; the changes between them are 92% off (mark 50%), and 13 of 17 go the right way. This missed our marks.", "The crystals' ionisation energies in HSE06, one-shot or self-consistent, against 9 from photoemission on oxides and GaN: 7% off on average (our mark is 10%), and 3 are too large in size; the changes between them are 71% off (mark 50%), and 24 of 27 go the right way. This missed our marks.", "A search with twice the effort, from another seed, found a lower form, by over 0.02 J/m², in 3 of 34 films with an ending or moved ions that keep their phase. The largest gain was 0.09 J/m², or 8% of their mean surface energy.", "The records give the forms so found, but a film with no such start may have missed as much.", "With hydrogen on the faces, the levels depend on which of several nearly tied arrangements is lowest. In 33 of our first 94 watered films with several forms, those within 0.1 eV of each other differed by over 0.5 eV in the vacuum's step, and by up to 1.9 eV, or 30% of an ionisation energy.", "In PBEsol, Quantum ESPRESSO's energies for each area differ from VASP's by 1.1% on average, in 82 of our bare films.", "On average over the 348 of our bare HfO2 films that had both, one-shot HSE06 differs from self-consistent HSE06 by 0.3% in the energy for each area, +0.05 eV (+0.6%) in the ionisation energy and +0.13 eV (+2.5%) in the gap.", "Another code, our DFT code, with its own PAW files, puts the polar, antipolar and tetragonal crystals' r²SCAN+rVV10 energies over the monoclinic's within 2.1 meV per cation of VASP's, and within 3.5%."], "doubts": ["Some of these results are doubtful; see the notes after them."], "thickness_at_the_crystal's_density_nm": 1.47, "r²SCAN+rVV10_phase": "Of the 53 bonds that its middle has as cut, it has broken 0, and it has made 0 new. As vectors they lie 0.11 Å from the crystal's. The coordination there is 6.6. So it keeps its phase.", "energies": {"about": "The film's energy over that of its crystal and the gases, for the area of its two faces, so it's their mean. The cell takes up 2 NH3, as free molecules at 0 K.", "excess_energy_J_per_m2": {"r²SCAN+rVV10": 1.217, "r²SCAN": 1.014, "PBEsol": 0.924, "LDA": 1.038, "one-shot HSE06": 0.921, "spread_as_percent_of_the_main_value": 24}, "the_compound's_usual_phase": "monoclinic (P2₁/c)", "the_film's_energy_over_that_phase's_crystal_and_the_gases_meV_per_cation": {"r²SCAN+rVV10": 386.0, "r²SCAN": 346.0, "PBEsol": 319.1, "LDA": 339.7, "one-shot HSE06": 330.2}, "its_own_crystal's_part_of_that_meV_per_cation": {"r²SCAN+rVV10": 44.8, "r²SCAN": 61.7, "PBEsol": 60.0, "LDA": 48.6, "one-shot HSE06": 71.9}, "coverage": "2.23 × (NH3 taken up) per nm²", "energy_of_the_change_from_the_bare_film_eV": {"for": "each (NH3 taken up)", "r²SCAN+rVV10": -1.531, "r²SCAN": -1.367, "PBEsol": -1.396, "LDA": -1.767, "one-shot HSE06": -1.221, "methods_agree_on_the_sign": "yes"}}, "r²SCAN+rVV10_stress": {"about": "The film's stress beyond its crystal's, as the mean of its two faces. It's positive where a face would shrink, and x is along the cell's first axis.", "excess_stress_N_per_m": {"xx": 2.3, "yy": 1.85, "xy": 0.25}}, "r²SCAN+rVV10_polarisation": {"the_crystal's_bound_charge_by_formal_charges": "0.91 e on each face of the cell (33 μC/cm²), positive on the bottom", "cations'_mean_shift_against_the_anions_along_x_y_and_the_normal_A": {"in_the_crystal": [0.204, -0.114, -0.168], "in_the_film's_middle": [0.195, -0.097, -0.061]}, "about_that_shift": "The film's is the crystal's, plus the mean change in each middle cation's offset from the centre of the 8 anions that are its nearest in the unstrained crystal. ", "that_shift_in_the_middle_along_the_crystal's_as_percent_of_it": 74}, "levels_eV": {"the_top's_vacuum_over_the_bottom's": {"r²SCAN+rVV10": 1.98, "r²SCAN": 1.98, "PBEsol": 1.77, "LDA": 1.78}, "about_the_edges": "Against the vacuum beside each face. The film's own edges are its last filled and first empty levels, wherever in the film they lie. The crystal's edges are those of the bulk, placed by the mean potential at the middle layers' cations, so they leave out surface states and confinement.", "the_film's_own_edges": {"r²SCAN+rVV10": {"top": {"ionisation_energy": 5.84, "electron_affinity": 3.01}, "bottom": {"ionisation_energy": 3.86, "electron_affinity": 1.04}, "gap": 2.83}, "one-shot HSE06": {"top": {"ionisation_energy": 6.59, "electron_affinity": 2.68}, "bottom": {"ionisation_energy": 4.61, "electron_affinity": 0.7}, "gap": 3.91}}, "the_crystal's_edges": {"r²SCAN+rVV10": {"top": {"ionisation_energy": 7.06, "electron_affinity": 2.08}, "bottom": {"ionisation_energy": 5.08, "electron_affinity": 0.11}, "gap": 4.98}, "one-shot HSE06": {"top": {"ionisation_energy": 7.81, "electron_affinity": 1.58}, "bottom": {"ionisation_energy": 5.84, "electron_affinity": -0.39}, "gap": 6.23}}, "change_in_the_crystal's_ionisation_energy_from_the_bare_film_as_the_faces'_mean": {"r²SCAN+rVV10": -1.33, "one-shot HSE06": -1.33, "methods_agree_on_the_sign": "yes"}}, "r²SCAN+rVV10_structure": {"about": "Coordinations are Hoppe's effective ones, with their weighted bond lengths. An anion's charge is Bader's, with its hydrogens'. A face's anions are those down to 1.2 Å under its outer layer of cations.", "space_group_within_0.05_A": "P1", "its_cut_leaves_two_like_faces": false, "the_crystal": {"coordination": 6.8, "bond_A": 2.131, "bader_charge_e": 2.67, "anions": ["4 O on 3 cations at 2.10 Å, -1.32 e", "4 O on 4 cations at 2.17 Å, -1.34 e"]}, "layers_of_cations_from_the_top": {"coordination": [6.0, 6.6, 6.6, 6.7, 5.8], "bond_A": [2.121, 2.124, 2.122, 2.122, 2.109], "bader_charge_e": [2.64, 2.67, 2.66, 2.66, 2.63]}, "spacings_between_them_A": [2.947, 2.961, 2.959, 2.933], "their_changes_from_the_crystal's_percent": [0.3, 0.8, 0.7, -0.2], "each_face's_anions_and_any_foreign_ones_inside": {"top": ["1 NH3 on 1 cation at 2.29 Å, +0.09 e", "2 O on 2 cations at 2.00 Å, -1.27 e", "4 O on 3 cations at 2.13 Å, -1.33 e", "2 O on 4 cations at 2.19 Å, -1.33 e"], "bottom": ["1 NH3 on 1 cation at 2.33 Å, +0.07 e", "2 O on 2 cations at 2.04 Å, -1.32 e", "4 O on 3 cations at 2.13 Å, -1.33 e", "2 O on 4 cations at 2.17 Å, -1.35 e"]}, "cell_A": [[7.108, 0.0, 0.0], [3.538, 6.319, 0.0], [0.0, 0.0, 31.2]], "fractional_positions": {"H": "0.3455 0.5996 0.7764; 0.5811 0.3793 0.7728; 0.3578 0.3811 0.7549; 0.3645 0.8615 0.2445; 0.5422 0.6160 0.2292; 0.6031 0.8082 0.2236", "N": "0.4366 0.4694 0.7584; 0.5266 0.7509 0.2423", "O": "0.2453 0.2613 0.7239; 0.7346 0.9614 0.7166; 0.3036 0.8600 0.7096; 0.8026 0.3213 0.7079; 0.1328 0.6443 0.6889; 0.6664 0.6751 0.6686; 0.5113 0.2680 0.6560; 0.1221 0.1714 0.6542; 0.9239 0.9489 0.6296; 0.3959 0.6416 0.6201; 0.9850 0.5362 0.6160; 0.4679 0.9927 0.6135; 0.7998 0.3335 0.5921; 0.3270 0.3562 0.5717; 0.7849 0.8634 0.5630; 0.1751 0.9464 0.5601; 0.5848 0.6372 0.5347; 0.0555 0.3283 0.5241; 0.6430 0.2251 0.5203; 0.1281 0.6752 0.5190; 0.4589 0.0192 0.4984; 0.9883 0.0381 0.4780; 0.4405 0.5485 0.4669; 0.8353 0.6364 0.4649; 0.2434 0.3205 0.4393; 0.7140 0.0147 0.4306; 0.3071 0.9063 0.4263; 0.7860 0.3634 0.4243; 0.1193 0.7066 0.4001; 0.6498 0.7209 0.3817; 0.1014 0.2294 0.3729; 0.4861 0.3212 0.3700; 0.8871 0.0259 0.3482; 0.3831 0.6866 0.3328; 0.9693 0.5818 0.3313; 0.4457 0.0387 0.3306; 0.7706 0.3925 0.2984; 0.3061 0.3744 0.2812; 0.7685 0.9155 0.2805; 0.1293 0.0075 0.2770", "Hf": "0.9797 0.9868 0.6915; 0.4722 0.5408 0.6882; 0.4607 0.0241 0.6872; 0.9959 0.4506 0.6861; 0.6566 0.6735 0.5992; 0.6421 0.1649 0.5968; 0.1405 0.2115 0.5905; 0.1262 0.7024 0.5887; 0.3195 0.3559 0.5025; 0.3085 0.8439 0.5005; 0.7967 0.8997 0.4981; 0.7829 0.3928 0.4943; 0.9786 0.0436 0.4103; 0.9689 0.5295 0.4052; 0.4582 0.5844 0.4013; 0.4475 0.0723 0.3992; 0.6486 0.7214 0.3126; 0.0803 0.7916 0.3100; 0.6049 0.2212 0.3094; 0.1207 0.2549 0.3080"}}, "notes_on_the_results": {"doubts": ["By formal charges, the crystal's polarisation and any moved ions leave over 11 μC/cm² on each face. So its energy and stress include those of the field and the changed polarisation throughout it, and aren't its faces' own."]}, "run_times": ["a crystal's r²SCAN+rVV10 relaxation in VASP, with steps from PET-MAD (12 atoms): 430 s on 8 vCPUs (AMD EPYC).", "a search of the faces with the learned potential PET-MAD, 5 runs (60 to 68 atoms): 342 to 831 s each on 16 vCPUs (AMD EPYC, Intel Xeon).", "a film's r²SCAN+rVV10 relaxation in VASP, with steps from PET-MAD, 6 runs (60 to 68 atoms): 648 to 1,424 s each on 16 vCPUs (AMD EPYC, Intel Xeon).", "relaxations with the learned potential PET-MAD, 2 runs (60 to 68 atoms): 54 to 81 s each on 8 vCPUs (AMD EPYC, Intel Xeon).", "a film's single points in VASP, in r²SCAN+rVV10, r²SCAN, PBEsol and the LDA, with Bader's charges by critic2, 2 runs (60 to 68 atoms): 958 to 1,083 s each on 16 vCPUs (Intel Xeon).", "a film's one-shot HSE06 single point in VASP, after one in r²SCAN+rVV10, 2 runs (60 to 68 atoms): 1,053 to 2,237 s each on 16 vCPUs (AMD EPYC).", "a crystal's single points in VASP, in r²SCAN+rVV10, r²SCAN, PBEsol and the LDA, with Bader's charges by critic2, 2 runs (12 atoms): 207 to 257 s each on 8 vCPUs (AMD EPYC).", "a crystal's one-shot HSE06 single point in VASP, after one in r²SCAN+rVV10, 3 runs (12 atoms): 124 to 188 s each on 8 vCPUs (AMD EPYC).", "a crystal's r²SCAN+rVV10 relaxation in VASP, with steps from PET-MAD (12 atoms): 473 s on 16 vCPUs (AMD EPYC).", "a crystal's single points in VASP, in r²SCAN+rVV10, r²SCAN, PBEsol and the LDA, with Bader's charges by critic2 (12 atoms): 176 s on 16 vCPUs (AMD EPYC).", "a molecule's r²SCAN+rVV10 relaxation in VASP, and its single points in the other functionals (4 atoms): 344 s on 16 vCPUs (Intel Xeon)."]}